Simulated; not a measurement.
{"step": "Rh(acac)3* → Rh(acac)2* + acac*", "covered_by": "H*, 8 in the cell, or 5.1 a nm²", "abbreviations": {"acac": "acetylacetonate, C5H7O2"}, "face": "Rh(111)", "about": "Part of a network of reactions for the thermal atomic layer deposition of Rh on itself. The slab was cut from the crystal at rev-vdW-DF2's lattice (a = 3.811 Å), and is 6.6 Å thick, with its lowest 50% of atoms held. In rev-vdW-DF2's tests of this slab with Cl, CO and an adatom, a finer k-mesh than the energies' moved an energy of adsorption by up to 0.01 eV (0.6%), a wider cell (where the site was the same) by 0.04 eV (2.1%), and more held layers by 0.06 eV (3.0%), where the percentages are of those energies' mean size. The clean slab has no moment in rev-vdW-DF2, but r²SCAN+rVV10 has a magnetic state that is 3 meV an atom lower, which isn't used.", "method": "Plane-wave PAW DFT in our DFT code. rev-vdW-DF2 made the structures and vibrations, from starts that learned potentials proposed, and r²SCAN+rVV10, optB88-vdW and RPBE are single points on those structures. optB88-vdW is close kin to rev-vdW-DF2, so their agreement shows little. RPBE has no dispersion, so it binds large fragments too weakly, to the slab and to each other. A star marks what is adsorbed. Energies are electronic, with no zero-point energy unless they say so. PET-MAD ran with D3 dispersion. The slab is Rh100, with its lowest 50 atoms held, in a cell of 1.57 nm² by 27.5 Å, with a dipole correction. Its k-mesh is 2×2 shifted for structures and 3×3 for energies, which are extrapolated from a Gaussian smearing of 0.2 eV. Each energy had a search for lower electronic states. rev-vdW-DF2's also tested for a magnet, and the other methods have spin only where it found one. In a bond or a structure the slab's atoms are marked (s) and the layer's (l), and z is from the slab's highest atom under the layer alone. Atoms count as bonded within 1.22 times the sum of their covalent radii plus 0.1 Å, and hollows of different stacking aren't told apart. Wavenumbers are with the slab held still, so by the reduced mass the stretch of a bond to one of its atoms is too low, by up to about half where that atom is much the lighter. The layer is held still too, so the stretch of a heavy atom's bond to one of its light atoms can be several times too low. The layer's copies are spectators, and whatever the equation names is added to them. Every structure has that same count, which stay whole on the slab but are arranged anew, and its energy is taken against the layer alone, as its own search arranged it, which needn't be the lowest way. What is added can squeeze the spectators into the rest of a small cell, which can cost more than on a wide face at this coverage. Only a metal atom that is added, bare or in a complex, may bond to spectators, and not if one of its ligands is their like. Any other bond to one counts as another species, and so as another step. Whether such a layer would form, or last at a process's temperature, isn't tested here. Each reactant and product is at its lowest found, in a cell of its own with the whole layer. But Rh(acac)3* was sought by landing the free molecule, so a lower form may lie behind a barrier. A path may pass through such a form, and the values still count from the given one.", "the_layer_alone_in_rev-vdW-DF2": {"copies_by_their_bonds": {"H to 3 Rh": 8}}, "search": "The learned potential PET-MAD began 32 scans, tried tops in 80 further arrangements of the spectators, and refined the lowest. DFT tried 1 of its lowest paths, and a lower one may exist. Moves between sites, of the spectators too, are taken to be faster than the step.", "known_errors": ["Against 15 barriers of small molecules on Ru, Rh, Ir and NiAl, derived from measurements (three are those of functionals that match molecular beams, one of them RPBE), the mean absolute error was 0.41 eV (46% of the mean size) in rev-vdW-DF2, 0.50 (55%) in r²SCAN+rVV10, 0.35 (39%) in optB88-vdW and 0.16 (18%) in RPBE. On average rev-vdW-DF2 put the 7 from the gas 0.56 eV (77%) too low, the 5 splittings on the surface 0.29 eV (31%) too low and the 3 recombinations 0.28 eV (22%) too high. In rev-vdW-DF2, 29 differences between them of over 0.2 eV (0.87 on average) were 58% off, and 86% had the right sign. So rev-vdW-DF2 missed our pass mark (0.2 eV and 25%, with differences under 50% off and 85% right in sign). RPBE met it. Trends between faces are barely tested. No measured case had a halogen, a precursor or a large ligand, or was on Mo or a silicide.", "In all 26 whole reactions that were checked against tabulated enthalpies (of metal halides, carbonyls and RuO₄), all four methods put the way from the gaseous precursor to the film too far uphill, by a mean 1.6 to 1.9 eV a molecule (47% to 57% of the mean size). Their spread doesn't show this error, and how it's shared among the steps is unknown.", "That check is of clean faces. Among spectators only two values were checked, water's binding among O on Ru and CO's barrier to burning among O on Rh (with 0.44 of a layer, against the measured 0.5), and the mean absolute error was 0.18 eV (20% of the mean size) in rev-vdW-DF2, 0.33 (37%) in r²SCAN+rVV10, 0.18 (21%) in optB88-vdW and 0.27 (30%) in RPBE. These are too few for a pass.", "A lower arrangement may exist. A fragment that is no step's reactant has seldom had such a start.", "Of 161 random states and tops on covered faces, a search twice as long from another seed found one lower by over 0.1 eV for 29 (18%), by 1.12 eV at most, and only a higher one for 25. It found one for 1 of the 2 that had none.", "In 14 random cases with no spin in the narrower cells, VASP's r²SCAN+rVV10 gave the saddles' heights over their two ends within 0.008 eV of this program's on average (1.0% of their mean size), and 0.04 eV at worst."], "outcome": "The top is a saddle that was converged on DFT's forces, with a negative curvature along its mode. DFT relaxations from its two sides gave the structures before and after it. Those could stop at 0.05 eV/Å, so either may be a shelf and no true minimum. It's the highest point of a path of several stages, not all of which DFT followed. The reactants are still whole on both sides of this saddle, so it only changes how they're bound. ", "top_above_the_reactants_eV": {"covered": {"rev-vdW-DF2": 0.99, "r²SCAN+rVV10": 1.18, "optB88-vdW": 0.94, "RPBE": 0.96, "range": "0.24 eV, 24% of their mean size (0.24 eV without RPBE)"}}, "top_above_the_free_molecule_eV": {"covered": {"rev-vdW-DF2": -1.35, "r²SCAN+rVV10": -2.02, "optB88-vdW": -1.48, "RPBE": 2.71, "range": "4.73 eV, 250% of their mean size (0.67 eV without RPBE)", "signs": "differ, but only by RPBE's"}}, "rates": {"about": "By transition-state theory, at kT/h over the highest in free energy of the top and the two sides, with no tunnelling, diffusion or count of equivalent paths. Where two fragments meet, a constant is per site, and is to be multiplied by both coverages. The adsorbate's atoms vibrate harmonically on a rigid slab, with imaginary modes and those under 50 cm⁻¹ raised to that, which understates the entropy of what is loosely bound. They leave out the layer's own vibrations and the entropy of its arrangements. The products apart have no energy here, so no rise to them is counted.", "°C": [200, 300, 400], "forward": {"rev-vdW-DF2_zero_point_change_to_the_top_eV": -0.07, "rev-vdW-DF2_prefactor_over_the_top_at_300_°C_per_s": "1.4e+13", "log10_rate_constant_per_s": {"rev-vdW-DF2": [3.2, 5.0, 6.3], "r²SCAN+rVV10": [1.2, 3.4, 4.9], "optB88-vdW": [3.8, 5.5, 6.7], "RPBE": [3.5, 5.3, 6.5], "range": [2.6, 2.1, 1.8], "range_without_RPBE": [2.6, 2.1, 1.8]}}, "from_the_gas": {"about": "Of an ideal gas that is trapped at every collision, and then either leaves or takes this step, on 15 sites a nm². It assumes a free way to where the path begins, which may be a ready hole in the layer, so the real chance may be orders of magnitude lower.", "collisions_per_site_and_s_at_10_Pa": [4000.0, 3700.0, 3400.0], "log10_chance_per_collision_if_the_way_in_is_free": {"rev-vdW-DF2": [0.0, 0.0, 0.0], "r²SCAN+rVV10": [0.0, 0.0, 0.0], "optB88-vdW": [0.0, 0.0, 0.0], "RPBE": [-37.3, -32.4, -28.9], "range": [37.3, 32.4, 28.9], "range_without_RPBE": [0.0, 0.0, 0.0]}}}, "in_rev-vdW-DF2": {"apart": {"Rh(acac)3*": "C to 1 Rh (×5); O to 1 Rh (×3)"}, "along_the_path": {"before": {"eV_against_the_top_on_the_structures_mesh": -0.93, "parting_Rh1–O35_Å": 2.05, "bonded": "C to 1 Rh (×5); O to 1 Rh (×3)"}, "top": {"eV_against_the_top_on_the_structures_mesh": 0.0, "parting_Rh1–O35_Å": 2.41, "bonded": "C to 1 Rh (×5); O to 1 Rh (×3)"}, "after": {"eV_against_the_top_on_the_structures_mesh": -0.25, "parting_Rh1–O35_Å": 3.58, "bonded": "C to 1 Rh (×5); O to 1 Rh (×2); O to 2 Rh"}}, "at_the_top": {"bonds_to_the_slab_Å": {"C8–Rh(s)": [2.19], "C10–Rh(s)": [2.12], "O15–Rh(s)": [2.06], "C34–Rh(s)": [2.24], "O35–Rh(s)": [2.03], "C36–Rh(s)": [2.17], "C38–Rh(s)": [2.23], "O43–Rh(s)": [2.07]}, "own_bonds_Å": {"C2–C6": 1.5, "Rh1–O7": 2.04, "C6–O7": 1.27, "C6–C8": 1.46, "C8–C10": 1.49, "C10–C11": 1.52, "Rh1–O15": 2.04, "C10–O15": 1.4, "C16–C20": 1.51, "Rh1–O21": 2.0, "C20–O21": 1.28, "C20–C22": 1.4, "C22–C24": 1.41, "C24–C25": 1.5, "Rh1–O29": 2.01, "C24–O29": 1.28, "C30–C34": 1.51, "C34–O35": 1.36, "C34–C36": 1.47, "C36–C38": 1.45, "C38–C39": 1.51, "C38–O43": 1.33}, "bader_charge_e": -0.81, "bader_charges_e": {"Rh1": 1.15, "C2": 0.01, "C6": 0.8, "O7": -1.05, "C8": -0.12, "C10": 0.44, "C11": 0.02, "O15": -0.96, "C16": 0.02, "C20": 0.73, "O21": -1.06, "C22": -0.06, "C24": 0.75, "C25": 0.01, "O29": -1.04, "C30": 0.03, "C34": 0.52, "O35": -0.97, "C36": -0.09, "C38": 0.59, "C39": 0.01, "O43": -1.01}, "work_function_eV": {"the_layer_alone": 5.48, "with_it": 4.23}, "moment_of_the_cell_μB": 0.86, "wavenumbers_cm-1": "141i 37 58 63 68 76 90 92 100 103 113 116 121 137 156 168 172 175 184 185 204 211 218 229 235 238 247 253 255 265 288 291 302 311 323 372 378 422 433 437 444 453 473 518 529 532 569 582 598 603 621 646 668 674 772 804 816 835 838 880 922 923 933 938 947 975 984 984 994 998 999 1005 1010 1012 1014 1068 1083 1151 1155 1162 1184 1207 1244 1253 1304 1333 1336 1338 1338 1341 1347 1375 1377 1380 1402 1406 1409 1411 1414 1415 1415 1421 1426 1428 1439 1469 1502 1516 2744 2842 2893 2926 2933 2933 2935 2953 2980 3001 3001 3004 3005 3006 3016 3016 3029 3033 3047 3050 3101", "to_the_nearest_spectators_Å": ["H28–H(l) 2.54", "H33–H(l) 2.58", "H3–H(l) 2.65"], "structure_Å": "Rh1 0.00 0.00 3.25; C2 -4.20 0.97 3.30; H3 -4.82 1.65 2.68; H4 -4.34 1.21 4.36; H5 -4.54 -0.06 3.14; C6 -2.74 1.08 2.97; O7 -1.96 0.36 3.66; C8 -2.29 2.08 2.00; H9 -3.02 2.92 2.01; C10 -0.89 2.59 1.99; C11 -0.54 3.67 3.00; H12 0.47 4.07 2.81; H13 -1.26 4.50 2.95; H14 -0.57 3.23 4.01; O15 0.08 1.59 1.97; C16 0.78 -2.76 6.41; H17 1.70 -3.05 6.93; H18 0.34 -3.65 5.94; H19 0.05 -2.38 7.14; C20 1.04 -1.71 5.36; O21 0.00 -1.43 4.64; C22 2.32 -1.15 5.22; H23 3.09 -1.54 5.88; C24 2.71 -0.16 4.31; C25 4.16 0.24 4.22; H26 4.25 1.30 3.94; H27 4.70 0.04 5.15; H28 4.64 -0.35 3.41; O29 1.94 0.46 3.49; C30 -2.50 -3.14 3.20; H31 -2.64 -4.22 3.29; H32 -2.13 -2.73 4.16; H33 -3.47 -2.67 2.97; C34 -1.49 -2.79 2.13; O35 -1.38 -1.45 1.91; C36 -0.25 -3.57 2.11; H37 -0.35 -4.58 2.52; C38 1.11 -3.06 2.12; C39 2.17 -3.92 2.78; H40 1.93 -4.99 2.75; H41 3.16 -3.75 2.31; H42 2.27 -3.59 3.83; O43 1.44 -1.78 2.00; Rh(s) -2.34 1.11 0.04; Rh(s) -0.90 3.41 0.03; Rh(s) 0.43 1.10 0.00; Rh(s) -2.20 -3.54 0.14; Rh(s) -0.95 -1.21 -0.07; Rh(s) 0.47 -3.65 0.06; Rh(s) 1.76 -1.29 0.02; H(l) 4.44 0.26 0.95; H(l) -4.96 -2.05 0.96; H(l) -6.31 0.29 0.96"}}, "notes": ["The clean face's top is no saddle.", "In RPBE the reactant lies above the free molecule at this structure, so barriers and rates from that state mean little there."], "doubts": ["The barrier to getting through the layer from the gas has no estimate here, and may be what limits this step.", "Some of these results are doubtful; see the notes after them."], "notes_on_the_results": {"doubts": ["The top has a moment, but r²SCAN+rVV10 would make the whole slab a magnet. So that method ran without spin, and its energy includes rev-vdW-DF2's change with spin, of -0.04 eV.", "The clean face's top has a moment, but r²SCAN+rVV10 would make the whole slab a magnet. So that method ran without spin, and its energy includes rev-vdW-DF2's change with spin, of -0.07 eV."]}, "run_times": ["a search for a fragment's layers with the learned potential PET-MAD (137 atoms): 1,607 s on 16 vCPUs (AMD EPYC).", "anneals by molecular dynamics, and relaxations with a learned potential, and not DFT (108 atoms): 67 s on one shared H100.", "relaxations with a learned potential, and not DFT (108 atoms): 1 s on one shared H100.", "rev-vdW-DF2 relaxation of a slab in our DFT code, 4 runs (108 atoms): 54 to 100 s each on 16 vCPUs (AMD EPYC, Intel Xeon).", "rev-vdW-DF2 single point on a slab in our DFT code, with a search for lower electronic states, 4 runs (108 to 151 atoms): 49 to 878 s each on 16 vCPUs (AMD EPYC).", "a search for a fragment's poses with the learned potential PET-MAD (143 atoms): 920 s on 16 vCPUs (AMD EPYC).", "a search for a step's saddles with the learned potential PET-MAD, 3 runs (143 to 151 atoms): 3,641 to 6,795 s each on 16 vCPUs (AMD EPYC).", "a search for a fragment's poses among spectators with the learned potential PET-MAD (151 atoms): 548 s on 16 vCPUs (AMD EPYC).", "rev-vdW-DF2 search for a saddle and its ends in our DFT code, with the learned potential PET-MAD choosing the steps (151 atoms): 20,040 s on 16 vCPUs (AMD EPYC).", "r²SCAN+rVV10 single point on a slab in our DFT code, with a search for lower electronic states, 2 runs (108 to 151 atoms): 271 to 824 s each on 16 vCPUs (AMD EPYC).", "optB88-vdW single point on a slab in our DFT code, with a search for lower electronic states (108 atoms): 90 s on 16 vCPUs (AMD EPYC).", "RPBE single point on a slab in our DFT code, with a search for lower electronic states (108 atoms): 100 s on 16 vCPUs (AMD EPYC).", "rev-vdW-DF2 single point on a slab in our DFT code, with a search for lower electronic states (151 atoms): 620 s on 32 vCPUs (Intel Xeon).", "optB88-vdW single point on a slab in our DFT code, with a search for lower electronic states (151 atoms): 747 s on 32 vCPUs (Intel Xeon).", "RPBE single point on a slab in our DFT code, with a search for lower electronic states (151 atoms): 344 s on 32 vCPUs (AMD EPYC).", "rev-vdW-DF2 force constants of an adsorbate by finite differences in our DFT code, 8 runs (151 atoms): 3,286 to 7,807 s each on 16 vCPUs (AMD EPYC, Intel Xeon)."]}